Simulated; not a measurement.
{"formula": "Na2Li(NH2)3", "space_group": "P4_2/m", "property": "relaxed structure and formation energy", "method": {"name": "r²SCAN", "program": "dft", "known_error": "On compounds other than oxides and halides in our tests, it missed measured formation enthalpies by 0.06 eV per atom and volumes by 1.6% on average. Its competing phases and elements may have used any of our builds. Put on one zero, their energies agreed within 0.13 meV per atom in nine of ten, but about one magnetic run in fifty ended in another state."}, "notes": ["A learned potential took the relaxation's first steps, and DFT finished it. No distortion of lower symmetry was looked for, except any that an order of spins or orbitals brings, so the crystal may be unstable against one.", "The hull is built from a list of measured and predicted phases of these elements, in the same method. Most of those were relaxed by a learned potential and then loosely by DFT, which in a few left the potential's cell as it was.", "The formation energy leaves out zero-point energy, which matters with so much hydrogen, and in our tests those of compounds rich in N–H bonds lay 0.06 to 0.19 eV per atom below their measured enthalpies.", "A label such as Na1 counts that element's sites, in the structure's order.", "The formation energy is relative to bcc Na, bcc Li, N₂ molecules and H₂ molecules.", "Our list of phases has no other structure of this formula, so none was compared.", "The gap in r²SCAN is typically 20 to 30% too narrow, by our tests."], "structure": {"cell": {"a": 6.2, "c": 10.866}, "sites": [["Na", "2a", 0, 0, 0], ["Na", "2f", 0.5, 0.5, 0.25], ["Na", "4i", 0, 0.5, 0.1425], ["Li", "4j", 0.3578, 0.3473, 0], ["N", "4j", 0.2742, 0.6607, 0], ["N", "8k", 0.2015, 0.7236, 0.3389], ["H", "8k", 0.0557, 0.6554, 0.3586], ["H", "8k", 0.1652, 0.1627, 0.2266], ["H", "8k", 0.2432, 0.3082, 0.4263]], "relaxed_in": "r²SCAN", "before_relaxation": {"source": "a calculated one from the Materials Project", "space_group": "P4_2/m", "cell": {"a": 6.361, "c": 11.299}, "sites": [["Na", "2a", 0, 0, 0], ["Na", "2f", 0.5, 0.5, 0.25], ["Na", "4i", 0, 0.5, 0.138], ["Li", "4j", 0.3553, 0.3537, 0], ["N", "4j", 0.2741, 0.6579, 0], ["N", "8k", 0.2144, 0.7297, 0.3428], ["H", "8k", 0.0776, 0.6533, 0.3649], ["H", "8k", 0.1654, 0.1675, 0.2211], ["H", "8k", 0.2475, 0.3031, 0.4282]]}}, "values": {"formation_energy_eV_per_atom": -0.473, "energy_above_hull_meV_per_atom": 0, "cohesive_energy_eV_per_atom": 3.15, "band_gap_eV": 3.1, "gap_is_direct": false, "least_direct_gap_eV": 3.18, "density_g_per_cm3": 1.61, "volume_Å3_per_atom": 8.7, "magnetic_order": "none", "dimensions_of_bonding": 3, "is_polar": false, "nearest_neighbours_Å": {"N–H": 1.02, "Li–N": 2.01, "Na–N": 2.51}, "neighbours": {"Na1": "6 N (2 at 2.70 and 4 at 2.75 Å) [NaN₆ octahedron, angles 79 to 101°]", "Na2": "8 N (4 at 2.51 and 4 at 3.21 Å) [distorted NaN₈ triangular dodecahedron]", "Na3": "6 N (2 at 2.51, 2 at 2.53 and 2 at 2.83 Å) [NaN₆ octahedron, uneven bonds, angles 82 to 104°]", "Li": "4 N (1 at 2.01, 2 at 2.03 and 1 at 2.28 Å) [LiN₄ tetrahedron, uneven bonds, angles 104 to 119°]", "N1": "2 H at 1.02 Å (103° apart), 2 Li at 2.01 and 2.28 Å and 5 Na (2 at 2.51, 1 at 2.70 and 2 at 3.21 Å)", "N2": "2 H at 1.02 Å (103° apart), 1 Li at 2.03 Å and 4 Na at 2.51 to 2.83 Å", "H1 and H3": "1 N at 1.02 Å, facing 1 N at 2.76 to 2.85 Å (N–H···N 121 to 145°, beyond van der Waals contact)", "H2": "1 N at 1.02 Å, facing 1 N at 2.67 Å (N–H···N 146°)"}, "shortest_distances_of_other_pairs_Å": {"Li–Li": 2.59, "Na–Li": 2.87, "Na–Na": 3.1}, "lowest_mixture_of_other_formulas": [{"formula": "NaNH2", "space_group": "Fddd", "share_of_atoms": 0.556, "formation_energy_eV_per_atom": -0.415, "structure_is_from": "the Materials Project"}, {"formula": "NaLi3(NH2)4", "space_group": "I-4", "share_of_atoms": 0.444, "formation_energy_eV_per_atom": -0.529, "structure_is_from": "the Materials Project"}], "energy_above_that_mixture_meV_per_atom": -7}, "notes_on_the_results": {"notes": ["Through its 6 N, Na1 shares edges with 4 Na and 2 Li, and corners with 12 Na (Na–N–Na 121 to 158°) and 4 Li. Through its 8 N, Na2 shares faces with 4 Na and 4 Li, edges with 2 Na, and corners with 12 Na. Through its 6 N, Na3 shares faces with 2 Na, edges with 3 Na and 2 Li, and corners with 8 Na (Na–N–Na 126 to 136°) and 4 Li. Through its 4 N, Li shares faces with 2 Na, edges with 3 Na and 1 Li, and corners with 6 Na.", "The relaxed crystal is itself among the listed phases, one from the Materials Project, and the Materials Project or the COD lists a sample in its space group.", "No moments survive from a start with parallel spins.", "The band gap is indirect, from M to Γ. The least direct gap lies at Γ."]}, "run_times": {"relaxation_and_ground_state": ["The learned potential PET-MAD, first guess at the structure, which DFT may not use (48 atoms): 18 s on 4 vCPUs (AMD EPYC).", "r²SCAN single point, 2 runs (48 atoms): 9 s (36 k-points, spin-polarised) and 9 s (100 k-points) on 16 vCPUs (AMD EPYC).", "r²SCAN relaxation (48 atoms, 36 k-points, 7 steps): 13 s on 16 vCPUs (AMD EPYC).", "r²SCAN single point with band energies, 2 runs (48 atoms, 36 k-points): 7 s (bands at 6 k-points) and 9 s (bands at 29 k-points) on 16 vCPUs (AMD EPYC).", "Together these used 14 vCPU-minutes."]}}